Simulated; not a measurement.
{"formula": "GaTh5Se4", "space_group": "I4/m", "property": "optical response and colour of a metal", "method": {"name": "r²SCAN+rVV10", "program": "dft", "known_error": "In our tests on 21 metals, its reflectance near 633 nm missed the measured one by 4 percentage points in the median, but by 19 to 28 in copper, TiN and AuAl₂, and in an earlier test by 38 in VN."}, "notes": ["The spectrum is that of independent particles, without local fields or spin–orbit coupling. The free electrons' damping isn't calculated, but taken as 0.1 eV. The transitions between bands are smeared by 0.1 eV, and their lifetimes, which would smooth peaks and dips, are left out.", "A reflectance is a flat surface's at normal incidence, and the colour is that of its mirror reflection in daylight. They and ε are means over polarisations. The film is free-standing and has that mean ε, and the sunlight is AM1.5G. The sphere is far smaller than the wavelength, and a value for a range is a mean over photon energy.", "The lowest plasmon is taken as the first energy at which ε₁ rises through zero with an ε₂ under 2, or under 5 if that zero is sharp. The strongest peak of energy loss can lie far higher. Over 8 eV ε₁ often grazes zero, so the plasmon can be many eV wide, and another zero could have counted. Its energy hasn't been tested against measurement."], "structure": {"cell": {"a": 9.452, "c": 5.95}, "sites": [["Ga", "2a", 0, 0, 0], ["Th", "2b", 0, 0, 0.5], ["Th", "8h", 0.1021, 0.2947, 0], ["Se", "8h", 0.1973, 0.599, 0]], "relaxed_in": "r²SCAN+rVV10", "starting_structure": "a calculated one from the Alexandria database"}, "values": {"unscreened_plasma_energy_of_free_electrons_eV": 3.83, "least_unscreened_plasma_energy_over_polarisations_eV": 3.23, "polarisation_of_plasmon_and_onset": "along c", "lowest_plasmon_eV": 13.34, "interband_onset_eV": null, "reflectance_percent": {"450 nm": 35, "550 nm": 42, "633 nm": 52, "650 nm": 53}, "permittivity_at_633_nm": {"ε1": -4.0, "ε2": 9.1}, "interband_ε2": {"0.5 eV": 84, "0.75 eV": 47, "1 eV": 22, "1.25 eV": 14, "1.5 eV": 12, "2 eV": 8.6, "3 eV": 7.6, "5 eV": 6.4}, "plasmonic_quality_−ε1/ε2_at_633_nm": 0.44, "colour_CIELAB": {"L*": 72, "a*": 3, "b*": 9, "C*": 9}, "sunlight_absorbed_by_an_opaque_piece_percent": 41, "daylight_through_a_10_nm_film_percent": 46, "width_of_hyperbolic_range_eV": 0.0, "absorption_of_a_small_sphere_in_water_um2_per_um3": {"400 to 700 nm": 29, "700 to 1350 nm": 8.2}, "mean_interband_ε2_from_800_to_2500_nm": 31}, "ground_state": {"method": "r²SCAN+rVV10", "program": "dft", "energy_above_hull_meV_per_atom": 5, "magnetic_order": "none"}, "notes_on_the_results": {"notes": ["The free electrons' plasma energy is 3.83 eV (3.2 across c and 4.8 along c). The plasmon is given for light polarised along c, where the crystal conducts best. That polarisation's ε₁ first rises through zero at 2.78 eV, but with an ε₂ of 6.5 that is too damped to count as a plasmon. The lowest zero that is sharp, or has little loss, is the plasmon at 13.34 eV.", "Up to 8 eV, the mean ε₂ of the transitions between bands has a local peak of 13 at 5.7 eV. For light polarised along c, the ε₂ of the transitions between bands is already over 1 at 0.3 eV, the lowest energy that is looked at, so no onset is given. A clear window, in which it stays under 1 just above the plasmon, is looked for only where the plasmon lies under 5 eV.", "At 633 nm, depending on the polarisation, it reflects 50% across c and 57% along c, a contrast of 7 points.", "Between 0.5 and 5 eV, a small sphere of it in water absorbs with its most prominent peak at 3.68 eV, where its cross-section for each volume is 47 μm² per μm³ and ε is 0.31 + 5.2i for the polarisation that absorbs most. The sphere's plasmon needs ε₁ near −3.5 and a small ε₂.", "From 2.91 eV to 3.47 eV, ε₁ is negative for one polarisation and positive for another, and that is the widest of several such stretches. But to count as hyperbolic it has to be larger in size than ε₂ in both, and no such range is 0.05 eV wide. Within that stretch it comes nearest at 3.24 eV, where ε is 0.90 + 7.1i across c and −1.1 + 5.3i along c."]}, "run_times": {"this_property": ["r²SCAN+rVV10 single point with independent-particle optics (10 atoms, 256 k-points, 128-point k-mesh for the optics, 204 bands, k·p interpolation between the k-points): 4.1 min on 4 vCPUs (Intel Xeon)."]}}